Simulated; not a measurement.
{"formula": "Tb2CuGe4O12", "space_group": "P-1", "property": "magnetic ordering temperature, exchange couplings and magnons", "method": {"name": "r²SCAN+U (U = 3 eV on Cu) fit to collinear orders' energies, with a classical Monte Carlo", "program": "Our DFT code and UppASD 6.0.2", "known_error": "Our tests had too few crystals with such spins to give its error."}, "notes": ["These values belong to the calculated collinear order, which may well not be the real one, and another order would have others.", "The couplings are from the energies of collinear orders, with the relaxed crystal held. 14 runs were made, in cells of up to 38 atoms. The k-meshes have 20 to 36 points.", "Without a U, this fit gave KCuF₃ five times its measured temperature, so with spins on Cu its temperatures may be far too high.", "The model leaves out anisotropy, which can hold a collinear order against a small gain.", "The Curie–Weiss temperature is much rougher than an ordering temperature, and can have the wrong sign where couplings compete.", "A coupling's neighbours are the number of such pairs that an atom of its first site has, on average.", "With the same couplings, quantum spins S would have mean-field and Curie–Weiss temperatures (S + 1)/S times as large as these classical ones.", "With a U the couplings and magnons may still be too strong. Classical spins order too low, which can hide that in the temperature.", "The remaining notes are on the crystal's structure and ground state.", "Tb is calculated as trivalent, with its 4f electrons held in the core, so their moment and levels are left out. Its PAW file is pslibrary's, regenerated with an added f projector that was set by agreement with VASP.", "Tb's filled 4f level can really lie above the anions' bands, and narrow the gap greatly.", "In our tests on ten oxides and oxychlorides of divalent Cu, the gap in r²SCAN with a U missed measured ones by 0.4 eV on average, and was from 1.0 too narrow to 0.4 too wide.", "r²SCAN+U can choose the wrong magnetic order, or give one to a crystal that really has none."], "caution": "Some of these results are doubtful; see the notes after them.", "values": {"curie_temperature_without_4f_moments_K": null, "mean_field_temperature_without_4f_moments_K": null, "curie_weiss_temperature_without_4f_moments_K": -0.85, "model_keeps_the_order": false, "magnon_bandwidth_meV": null, "mean_spins_with_what_they_induce_μB": {"Cu": 1.0}, "chief_couplings": [{"pair": "Cu–Cu", "distance_Å": 4.92, "neighbours": 2, "J_meV": -0.01}, {"pair": "Cu–Cu", "distance_Å": 7.23, "neighbours": 2, "J_meV": 0.0}, {"pair": "Cu–Cu", "distance_Å": 7.81, "neighbours": 2, "J_meV": -0.05}, {"pair": "Cu–Cu", "distance_Å": 7.94, "neighbours": 2, "J_meV": 0.0}, {"pair": "Cu–Cu", "distance_Å": 8.33, "neighbours": 2, "J_meV": -0.01}, {"pair": "Cu–Cu", "distance_Å": 9.06, "neighbours": 2, "J_meV": 0.0}, {"pair": "Cu–Cu", "distance_Å": 9.14, "neighbours": 2, "J_meV": -0.03}]}, "structure": {"cell": {"a": 4.921, "b": 7.226, "c": 7.945, "alpha": 66.39, "beta": 87.16, "gamma": 77.47}, "sites": [["Tb", "2i", 0.0479, 0.7684, 0.4539], ["Cu", "1a", 0, 0, 0], ["Ge", "2i", 0.4211, 0.3819, 0.7958], ["Ge", "2i", 0.4612, 0.1671, 0.2216], ["O", "2i", 0.2201, 0.4215, 0.6071], ["O", "2i", 0.2296, 0.0653, 0.3876], ["O", "2i", 0.2472, 1.006, 0.7977], ["O", "2i", 0.2522, 0.7732, 0.1913], ["O", "2i", 0.2658, 0.3016, 0.0099], ["O", "2i", 0.4151, 0.6537, 0.7168]], "relaxed_in": "r²SCAN+U (U = 3 eV on Cu)", "starting_structure": "a measured one from the Crystallography Open Database"}, "ground_state": {"method": "r²SCAN+U", "program": "our DFT code", "energy_above_hull_meV_per_atom": 20, "magnetic_order_without_4f_moments": "ferromagnetic", "kind_of_order_is_decided_in_this_method": false}, "notes_on_the_results": {"notes": ["They are fitted to E = −Σ J e·e over pairs of unit vectors, so a positive J favours parallel spins. There are 7 couplings, out to 9.1 Å, which take in those of longer bonds. They have as many terms as there are energies, so nothing tests the fit. The 4f spins of Tb are left out, since those electrons are held in the core. So these results are for the other spins alone. In the real crystal the 4f spins couple to those, which can change the order, its temperature and its magnons, most where the other spins' own couplings are weak. One of the orders lies 0.19 meV per spin below the calculated order.", "All of one atom's couplings add up to: Cu −0.22 meV.", "Cooled in UppASD, the model ends in another collinear order, 0.19 meV per spin below this order. In that state the Cu–Cu pairs at 7.81 Å that are parallel in this order have a mean cosine of −1.00, and the Cu–Cu pairs at 9.14 Å that are parallel in this order have a mean cosine of −1.00.", "In a classical Monte Carlo (UppASD) the cooled state orders at 0.29 K, against 0.59 K in mean field. Since that state isn't the collinear order that was calculated, neither of its temperatures is given as a value. In one direction the order has next to no stiffness, so the Monte Carlo's figure depends much on the shape of the sample that was simulated, and isn't given as a value.", "The remaining notes are on the crystal's structure and ground state.", "The magnetic order is undecided, since the lowest states are too close to rank with confidence.", "The gap depends on the order: in r²SCAN+U and on the same k-points, another state, with opposed spins and no net moment, has a gap that is 0.13 eV wider."]}, "run_times": {"this_property": ["Our DFT code, r²SCAN+U single point, 14 runs (38 atoms, spin-polarised): from 19 s (3×3×3 k-mesh) to 41 s (36 k-points) on 16 vCPUs (AMD EPYC), summing to 5.5 min.", "UppASD, classical Heisenberg Monte Carlo temperature scan with the model's ground state (1 spin and 7 couplings per cell, supercells of some thousands of spins): 16 s on 16 vCPUs (Intel Xeon).", "Together these used 92 vCPU-minutes."]}}